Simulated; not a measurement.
{"property": "adsorption energy", "adsorbate": "MeSH", "adsorbate_name": "methanethiol", "adsorbate_formula": "CH4S", "surface": "amorphous SiO₂ with 4.1 OH per nm²", "series": ["Adsorption of H2S and the thiols, RSH, on amorphous SiO₂ with 4.1 OH per nm², changing the group R", "Adsorption of MeSH on hydroxylated amorphous oxides, changing the oxide", "Adsorption of MeSH on hydroxylated SiO₂, changing its form and face", "Adsorption of MeSH on the metals, nitrides and oxides that meet in selective deposition, changing the surface", "Adsorption of MeSH on amorphous SiO₂, changing how the surface is ended"], "definition": "The energy of the slab with one adsorbate, less those of the relaxed clean slab and the free adsorbate, so that a negative one means binding. It has no zero-point, thermal or spin–orbit term.", "method": "Plane-wave PAW DFT, with a dipole correction and Gaussian smearing of 0.01 eV, extrapolated to none. r²SCAN+rVV10 relaxed the slabs at a cutoff of 570 eV with the Γ point. rev-vdW-DF2, RPBE-D3, HSE06-D3 and ωB97M-V are self-consistent single points on those structures, at 510 eV (570 for ωB97M-V). D3 is the dftd3 library's, with zero damping for RPBE and Becke–Johnson damping for HSE06. The free adsorbate is in a box, at Γ. The DFT code's cutoffs are the middle of a smooth edge, and its single points have its search for lower electronic states. The slab's runs have no spin, and that with the adsorbate was tested for a magnetic state.", "slab": "The slab was cut from a glass that the learned potential PET-MAD-S 1.6 quenched from the melt, and that r²SCAN+rVV10 relaxed to zero stress. Its lower part is held, and the cut bonds there are capped with H or OH. That potential chose which silanols to condense, and annealed the top, and r²SCAN+rVV10 then chose among several forms. Its cell has 60 O, 29 Si and 12 H, and one adsorbate on one side, which is 0.69 per nm².", "search": "The learned potential PET-MAD with D3 proposed poses from 80 starts and 48 further moves. DFT took a few steps in 10 trials, and went on to relax 4. The search was for the whole molecule, and didn't look for its reactions, whose products may lie much lower. Starts were put in contact, so a barrier may lie between the gas and a structure here.", "known_errors": "Against 14 measured energies of small molecules on hydroxylated silica, r²SCAN+rVV10 failed our check. It missed them by 0.51 eV on average (95% of their mean), mostly binding too strongly, and changes between like cases by 0.30 eV (326%). The other methods' errors in the energies were 83% in rev-vdW-DF2, 78% in RPBE-D3, 101% in HSE06-D3 and 93% in ωB97M-V. All but one of those cases set a powder against the best site of a small patch of glass, which has deep hollows and strained Si. They leave out additions across a Si–O bond, by a rule made after the first results. On quartz, the one crystal, r²SCAN+rVV10's error was 5%. In 76 adsorptions of molecules on silicon and, less often, its oxide and nitride, mostly weak ones, the mean differences from our values corrected to CCSD(T) were 8% (0.05 eV) for r²SCAN+rVV10, 10% for rev-vdW-DF2, 12% for ωB97M-V, 15% for RPBE-D3 and 17% for HSE06-D3. In 70 random cases, two searches that were at least as thorough as this one differed by over 0.05 eV in five (by up to 1.2 eV, or about 50%), and in a sixth only one of them found a minimum with the molecule whole. So a lower structure is missed in a few per cent or more. In 25 cases, 1.3 to 2 times the area moved the energy by 0.02 eV on average (1%), and 0.19 at most. In 27 cases on nine crystalline faces, a slab half as thick again moved it by 0.01 eV on average (1%) and 0.08 at most, but on rutile TiO₂(110) the thickness moved it by up to 0.3 eV (12%). ", "notes": ["This is one patch of 1.5 nm² of one glass, whose sites differ from each other and from other patches'. It has strained small rings, and hollows about 5 Å deep.", "The energies here count from a higher, metastable form."], "adsorption_energy_eV": {"r²SCAN+rVV10": -0.65, "rev-vdW-DF2": -0.64, "RPBE-D3": -0.66, "HSE06-D3": -0.72, "ωB97M-V": -0.63}, "agreement": "The 5 functionals agree on the sign. They span 0.09 eV, or 14% of r²SCAN+rVV10's value.", "log10_of_the_desorption_rate_per_s": {"about": "Only an estimate, which takes the binding energy for the barrier. Its prefactor of 1e15 per second is assumed, and could be off by two or three powers of ten. Each 0.1 eV of error in the energy is about another, and r²SCAN+rVV10 mostly binds too strongly, so the true rate is probably higher, and may lie outside the range. A reaction may come first.", "150 °C": {"r²SCAN+rVV10": 7, "range_over_the_functionals": [6, 7]}, "300 °C": {"r²SCAN+rVV10": 9, "range_over_the_functionals": [9, 9]}}, "in_r²SCAN+rVV10": {"geometry": {"about": "A bond here is a distance within 0.4 Å of the sum of two covalent radii, or 0.3 Å with H.", "binding": "No atom of it is within bonding distance of the surface. It accepts 2 hydrogen bonds.", "hydrogen_bonds_ang": [{"surface O–H···S": 2.37}, {"surface O–H···S": 2.42}], "height_of_its_lowest_C_over_the_outermost_O_ang": -0.81, "its_most_changed_bonds_free_and_adsorbed_ang": {"S–C": [[1.813, 1.817]], "S–H": [[1.342, 1.343]], "C–H": [[1.087, 1.087], [1.088, 1.088], [1.088, 1.088]]}, "largest_move_in_the_slab_but_for_H_ang": {"O": 0.29}, "shortest_distance_to_its_periodic_images_ang": 9.48}, "parts_of_the_energy_eV": {"straining_the_slab": 0.11, "straining_the_adsorbate": 0.0, "joining_the_two_in_those_shapes": -0.76}, "rVV10's_term_within_the_whole_eV": -0.22, "bader_charges_e": {"net_on_the_adsorbate's_atoms": 0.06, "at_its_closest_bonds_before_and_after": {"surface H (which had bonds to 1 O)": [0.62, 0.62], "adsorbate S (which had bonds to 1 C and 1 H)": [0.02, -0.03]}}, "dipole_of_the_free_adsorbate_debye": 1.59, "shift_of_the_vacuum_level_on_adsorption_eV": 0.3, "vibrations": {"about": "Harmonic and unscaled. The slab is fixed. Modes against the surface are rough, and those under 100 cm⁻¹ aren't listed.", "free_per_cm": [3139, 3135, 3045, 2685, 1483, 1469, 1348, 1098, 976, 801, 710, 241], "adsorbed_per_cm": [3158, 3152, 3054, 2688, 1472, 1459, 1346, 1082, 981, 787, 696, 368, 130, 107, 104], "change_of_zero_point_energy_on_adsorption_eV": 0.04}, "other_relaxed_structures": [{"binding": "No atom of it is within bonding distance of the surface. It accepts 1 hydrogen bond.", "energy_from_the_same_zero_eV": -0.64}], "structure": {"about": "In Å, from the slab's nearest atom, with z along the outward normal.", "cell_ang": [[12.048, 0.0, 0.0], [-0.184, 12.041, 0.0], [0.0, 0.0, 32.0]], "adsorbate": ["C 3.29 -1.63 -0.58", "S 1.53 -1.81 -0.19", "H 3.45 -0.77 -1.23", "H 3.80 -1.48 0.37", "H 3.67 -2.54 -1.04", "H 1.07 -1.97 -1.44"], "nearest_atoms_of_the_slab": ["H 0.00 0.00 0.00", "H 0.05 -3.71 0.03", "O 2.07 -2.80 -3.72", "O -1.19 -2.90 -2.52", "O 1.83 -0.14 -3.32", "Si 1.42 -1.41 -4.29", "O 6.31 -3.98 -1.00", "O -0.90 -3.84 -0.03", "O 3.08 -5.12 -2.67", "O -0.20 -1.45 -4.37", "O -0.78 0.58 -0.10", "Si -1.66 -4.02 -1.44", "Si 2.13 -4.44 -3.80", "O 7.36 -1.95 0.22", "Si -1.47 -2.36 -4.01", "Si 1.30 1.41 -3.20", "O 2.09 2.46 -2.24", "O 0.64 -4.97 -3.56", "O 4.88 -6.10 -1.01", "O -0.20 1.41 -2.59", "Si 7.47 -2.86 -1.08", "O 7.21 -1.96 -2.44", "H 7.66 -1.02 0.12"]}}, "orbital_levels_from_the_vacuum_eV": {"about": "A thin slab's edges differ from a thick crystal's, and may be those of either face. An empty level within 1.2 eV of the vacuum is left out.", "r²SCAN+rVV10": {"clean_slab_over_the_whole_zone": {"highest_filled": -8.15, "lowest_empty": -1.94}, "free_adsorbate": {"highest_filled": -5.79}, "with_the_adsorbate_on_the_mesh": {"highest_filled": -7.26, "lowest_empty": -2.23, "shares_of_those_on_the_adsorbate": [0.84, 0.07]}}, "HSE06": {"clean_slab_over_the_whole_zone": {"highest_filled": -9.09, "lowest_empty": -1.75}, "free_adsorbate": {"highest_filled": -6.43}, "with_the_adsorbate_on_the_mesh": {"highest_filled": -7.84, "lowest_empty": -2.0, "shares_of_those_on_the_adsorbate": [0.85, 0.06]}}}, "runs_below": "They are those on the slab with its adsorbate, and any that ran out of memory. The references' had like inputs, and are left out with their warnings. The first steps were stopped after six on purpose, which the DFT code can call a failure.", "run_times": ["search for poses with the learned potential PET-MAD-S 1.6.0 and D3 (107 atoms): 1,399 s on 16 vCPUs (AMD EPYC).", "r²SCAN+rVV10 first steps from several poses in the DFT code, 3 runs (107 atoms): 187 to 369 s each on 8 vCPUs (AMD EPYC).", "r²SCAN+rVV10 relaxation, 4 runs (107 atoms): 126 to 202 s each on 8 vCPUs (AMD EPYC).", "r²SCAN+rVV10 forces at displaced structures, for vibrations, in the DFT code (107 atoms): 1,080 s on 8 vCPUs (AMD EPYC).", "r²SCAN+rVV10 single point, 2 runs (107 atoms): 116 to 170 s each on 8 vCPUs (AMD EPYC).", "rev-vdW-DF2 and RPBE single points (107 atoms): 43 s on 8 vCPUs (AMD EPYC).", "HSE06 single point (107 atoms): 12 s on one H200.", "ωB97M-V single point (107 atoms): 21 s on one H200."]}